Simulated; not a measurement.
{"formula": "LuVO4", "space_group": "I4_1/amd", "property": "relaxed structure and ground state", "method": {"name": "revPBE+D3", "program": "dft", "in_general": "The crystal is relaxed with density functional theory in a plane-wave PAW code, using revPBE+D3, with spin. That is revPBE, a GGA functional, with the D3(BJ) correction for dispersion forces. DFT starts from a learned potential's guess (PET-MAD or PET-OMat) where that lies near the starting structure, and from the starting structure too where the guess goes far. A few collinear magnetic orders are tried wherever a moment survives, and the relaxation keeps the starting symmetry unless such an order lowers it. All this is at 0 K, for perfectly ordered crystals, without zero-point energy, spin–orbit coupling or a Hubbard U."}, "values": {"volume_Å3_per_atom": 12.92, "density_g_per_cm3": 6.21, "formation_energy_eV_per_atom": -2.876, "band_gap_eV": 2.93, "least_direct_gap_eV": 2.93, "magnetic_order": "none"}, "structure": {"origin_choice": 2, "cell": {"a": 7.045, "c": 6.249}, "sites": [["Lu", "4a", 0, 0.75, 0.125], ["V", "4b", 0, 0.25, 0.375], ["O", "16h", 0, 0.0622, 0.2003]], "relaxed_in": "revPBE+D3", "starting_structure": "a measured one from the Crystallography Open Database", "before_relaxation": {"space_group": "I4_1/amd", "origin_choice": 2, "cell": {"a": 7.023, "c": 6.23}, "sites": [["Lu", "4a", 0, 0.75, 0.125], ["V", "4b", 0, 0.25, 0.375], ["O", "16h", 0, 0.0638, 0.2039]]}}, "measured": ["Measured at 298 K: a = 7.023 Å and c = 6.230 Å (Patwe et al., American Mineralogist, 2009; COD 9013518). The relaxed volume is 0.9% larger. In the measured cell, the relaxed fractional coordinates put every atom within 0.03 Å of its measured place."], "notes_on_the_results": {"notes": ["Relaxed LuVO₄: space group I4_1/amd, 12 atoms in the primitive cell, 12.92 Å³ per atom, 6.21 g/cm³", "Neighbours: Lu has 8 O (4 at 2.25 and 4 at 2.43 Å) [distorted LuO₈ triangular dodecahedron]. V has 4 O at 1.72 Å [VO₄ tetrahedron, angles 101 to 114°]. O has 1 V at 1.72 Å and 2 Lu at 2.25 and 2.43 Å. The shortest Lu–V distance is 3.12 Å, Lu–Lu 3.85 Å and V–V 3.85 Å.", "Formation energy: −2.876 eV per atom, from hcp Lu (space group P6_3/mmc), bcc V (space group Im-3m) and O₂ molecules.", "Magnetism: no moments survive from a start with parallel spins.", "Band gap (revPBE+D3): 2.93 eV, direct, at Γ."]}, "run_times": {"this_calculation": ["revPBE+D3 single point, 2 runs (12 atoms): 8 s (256 k-points) and 26 s (4×4×4 k-mesh, spin-polarised) on 4 vCPUs.", "revPBE+D3 relaxation (12 atoms, 4×4×4 k-mesh, 6 steps): 14 s on 4 vCPUs (AMD EPYC).", "revPBE+D3 single point with band energies, 2 runs (12 atoms, 4×4×4 k-mesh): 6 s (bands at 3 k-points) and 11 s (bands at 60 k-points) on 4 vCPUs (AMD EPYC).", "s-dftd3, D3 dispersion energies at several volumes (12 atoms): 1 s on 4 vCPUs (AMD EPYC).", "Together these used 4.4 vCPU-minutes."]}}